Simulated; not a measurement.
{"formula": "LaY2Ni", "space_group": "P4/mmm", "property": "electric field gradients and quadrupole couplings", "method": {"name": "r²SCAN", "program": "our DFT code", "known_error": "In our tests on 74 crystals, 83 quadrupole couplings of various elements lay typically 10% from the measured ones, and within 25% four times in five, though small ones can be far off."}, "notes": ["The gradients are for atoms at rest. Vzz is the tensor's principal value of largest size. A coupling is the size of eQVzz/h, for the isotope's tabulated quadrupole moment Q (Stone, IAEA, INDC(NDS)-0833, 2021).", "The gradient at Ni is less sure than the known error says. In our repeats of gradients over 0.3 × 10²¹ V/m² that passed our other checks, our DFT code's and VASP's sizes differed by over a quarter at 17 of 48 sites of Ni and 12 of 44 of Ir, against 4% of all others."], "caution": "Some of these results are doubtful; see the notes after them.", "values": {"sites": {"La": {"Vzz_1e21_V_per_m2": -12.5, "asymmetry": 0.0, "Vzz_axis": "along c", "isotope": "139La", "quadrupole_coupling_size_MHz": 62.0, "highest_NQR_line_MHz": 13.3}, "Y": {"Vzz_1e21_V_per_m2": -0.02}, "Ni": {"Vzz_1e21_V_per_m2": 1.77, "asymmetry": 0.0, "isotope": "61Ni", "quadrupole_coupling_size_MHz": 6.93, "highest_NQR_line_MHz": 3.47}}}, "structure": {"cell": {"a": 3.451, "c": 9.142}, "sites": [["La", "1a", 0, 0, 0], ["Y", "2h", 0.5, 0.5, 0.3255], ["Ni", "1b", 0, 0, 0.5]], "relaxed_in": "r²SCAN", "starting_structure": "a calculated one from the Alexandria database"}, "ground_state": {"method": "r²SCAN", "program": "our DFT code", "energy_above_hull_meV_per_atom": 69, "magnetic_order": "none"}, "notes_on_the_results": {"notes": ["At Y and Ni, a coarser mesh of k-points may change the gradient by up to a quarter, or by 0.04 × 10²¹ V/m² where it is small.", "At Y the asymmetry comes out as 0.00. Only Vzz is given as a value, and it shows only that the gradient is near zero, since in a metal so small a one may be mostly the k-mesh's noise.", "The remaining notes are on the crystal's structure and ground state.", "Another structure of this formula, one from Alexandria in space group Pnma, lies 63 meV per atom below the crystal."]}, "run_times": {"this_property": ["Our DFT code, r²SCAN single point with electric field gradients (4 atoms, 9,216 k-points): 20 s on 16 vCPUs (Intel Xeon).", "Our DFT code, r²SCAN single point with electric field gradients (4 atoms, 3,468 k-points): 48 s on 4 vCPUs (Intel Xeon).", "Together these used 8.5 vCPU-minutes."]}}